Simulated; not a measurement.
{"formula": "Sr3Pd4Ge4", "space_group": "Immm", "property": "plasma frequency and Fermi velocity", "method": {"name": "r²SCAN", "program": "The DFT code and BoltzTraP2 26.3.1", "known_error": "In our tests on 28 metals, its plasma frequencies missed the measured ones by 13% in the median and were mostly too high, most of all in the magnets Fe and FeSn, at 1.7 and 2.6 times the measured."}, "notes": ["BoltzTraP2 interpolated the bands from 1056 irreducible k-points. The sums over the Fermi surface are at 300 K, without spin–orbit coupling. The plasma frequency is Drude's, unscreened. All electrons are taken to have one mean free path λ, which isn't calculated. Correlations that make electrons heavier are left out."], "values": {"plasma_frequency_eV": 3.85, "rms_fermi_velocity_1e5_m_per_s": 5.35, "resistivity_times_mean_free_path_1e-16_ohm_m2": 18.8, "lowest_plasma_frequency_eV": 2.38, "highest_plasma_frequency_eV": 4.76, "resistivity_times_mean_free_path_along_best_axis_1e-16_ohm_m2": 12.9, "resistivity_times_mean_free_path_along_worst_axis_1e-16_ohm_m2": 50.7}, "structure": {"cell": {"a": 4.376, "b": 4.457, "c": 24.86}, "sites": [["Sr", "2a", 0, 0, 0], ["Sr", "4j", 0.5, 0, 0.1464], ["Pd", "4i", 0, 0, 0.2485], ["Pd", "4j", 0.5, 0, 0.4004], ["Ge", "4i", 0, 0, 0.4508], ["Ge", "4j", 0.5, 0, 0.2993]], "relaxed_in": "r²SCAN", "starting_structure": "a calculated one from the Open Quantum Materials Database"}, "ground_state": {"method": "r²SCAN", "program": "dft", "energy_above_hull_meV_per_atom": 0, "magnetic_order": "none"}, "notes_on_the_results": {"notes": ["The plasma frequency is 4.76 eV along a, 4.03 along b and 2.38 along c, with a root mean square of 3.85. On their own k-mesh, these sums have 0.44 states per eV and atom at the Fermi level.", "The resistivity times λ is 12.9 × 10⁻¹⁶ Ω m² along a, 15.9 along b and 50.7 along c, with a harmonic mean of 18.8."]}, "run_times": {"this_property": ["r²SCAN single point with band energies, 7 runs (11 atoms, 200 k-points): from 11 s (bands at 75 k-points) to 41 s (bands at 1,056 k-points) on 16 vCPUs (AMD EPYC), summing to 2.9 min.", "BoltzTraP2, band interpolation and Boltzmann transport, 4 runs (11 atoms, 8 bands): from 4 s (75 irreducible k-points) to 8 s (1,056 irreducible k-points) on 4 vCPUs (AMD EPYC), summing to 21 s.", "Together these used 47 vCPU-minutes."]}}